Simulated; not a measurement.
{"formula": "RhIr3", "space_group": "Cmmm", "property": "optical response and colour of a metal", "method": {"name": "r²SCAN", "program": "dft", "known_error": "In our tests on 21 metals, its reflectance near 633 nm missed the measured one by 4 percentage points in the median, but by 19 to 28 in copper, TiN and AuAl₂, and in an earlier test by 38 in VN."}, "notes": ["The spectrum is that of independent particles, without local fields or spin–orbit coupling. The free electrons' damping isn't calculated, but taken as 0.1 eV. The transitions between bands are smeared by 0.1 eV, and their lifetimes, which would smooth peaks and dips, are left out.", "A reflectance is a flat surface's at normal incidence, and the colour is that of its mirror reflection in daylight. They and ε are means over polarisations. The film is free-standing and has that mean ε, and the sunlight is AM1.5G. The sphere is far smaller than the wavelength, and a value for a range is a mean over photon energy.", "The lowest plasmon is taken as the first energy at which ε₁ rises through zero with an ε₂ under 2, or under 5 if that zero is sharp."], "values": {"unscreened_plasma_energy_of_free_electrons_eV": 9.95, "least_unscreened_plasma_energy_over_polarisations_eV": 9.86, "polarisation_of_plasmon_and_onset": "none, as they are those of the mean ε", "lowest_plasmon_eV": null, "interband_onset_eV": null, "reflectance_percent": {"450 nm": 77, "550 nm": 76, "633 nm": 76, "650 nm": 76}, "permittivity_at_633_nm": {"ε1": -25, "ε2": 38}, "interband_ε2": {"0.5 eV": 90, "0.75 eV": 67, "1 eV": 49, "1.25 eV": 40, "1.5 eV": 37, "2 eV": 36, "3 eV": 17, "5 eV": 4.8}, "plasmonic_quality_−ε1/ε2_at_633_nm": 0.67, "colour_CIELAB": {"L*": 90, "a*": 0, "b*": 0, "C*": 0}, "sunlight_absorbed_by_an_opaque_piece_percent": 19, "daylight_through_a_10_nm_film_percent": 9, "width_of_hyperbolic_range_eV": 0.0, "absorption_of_a_small_sphere_in_water_um2_per_um3": {"400 to 700 nm": 6.7, "700 to 1350 nm": 1.8}, "mean_interband_ε2_from_800_to_2500_nm": 54}, "structure": {"cell": {"a": 5.417, "b": 7.669, "c": 2.71}, "sites": [["Rh", "2a", 0, 0, 0], ["Ir", "2b", 0.5, 0, 0], ["Ir", "4f", 0.25, 0.25, 0.5]], "relaxed_in": "r²SCAN", "starting_structure": "a calculated one from the Alexandria database"}, "ground_state": {"method": "r²SCAN", "program": "dft", "energy_above_hull_meV_per_atom": 5, "magnetic_order": "none"}, "notes_on_the_results": {"notes": ["The free electrons' plasma energy is 9.95 eV (9.9 along a, 9.9 along b and 10.1 along c). The mean ε₁ first rises through zero at 8.56 eV, but with an ε₂ of 3.0 that is too damped to count as a plasmon. With such a loss a zero counts only if its width is under a fifth of its energy, and this one's width is 6.15 eV. The mean ε has no plasmon up to 24 eV.", "The mean ε₂ of the transitions between bands is already over 1 at 0.3 eV, the lowest energy that is looked at, so no onset is given.", "The absorption of a small sphere of it in water has no strong, clear peak between 0.5 and 5 eV, but rises to 46 μm² per μm³ by 5 eV. The sphere's plasmon needs ε₁ near −3.5 and a small ε₂."]}, "run_times": {"this_property": ["r²SCAN single point with independent-particle optics (4 atoms, 1,024 k-points, 77 bands, k·p interpolation between the k-points): 2.1 min on 4 vCPUs (Intel Xeon)."]}}